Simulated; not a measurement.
{"formula": "CsSnI3", "space_group": "Pnma", "property": "electric field gradients and quadrupole couplings", "method": {"name": "r²SCAN+rVV10", "program": "dft", "known_error": "In our tests on 74 crystals, 83 quadrupole couplings of various elements lay typically 10% from the measured ones, and within 25% four times in five, though small ones can be far off."}, "notes": ["The gradients are for atoms at rest. Vzz is the tensor's principal value of largest size. A coupling is the size of eQVzz/h, for the isotope's tabulated quadrupole moment Q (Stone, IAEA, INDC(NDS)-0833, 2021). A site's number counts its element's sites in the structure's order.", "Spin–orbit coupling is left out, which can move the gradients at and beside Sn and I. In our tests it moved some heavy elements' by next to nothing, and Bi's in Bi₂Se₃ by over half.", "The remaining notes are on the crystal's structure and ground state.", "With spin–orbit coupling a gap in r²SCAN+rVV10 is usually too narrow, so it needn't be nearer the real one than the gap without."], "caution": "The crystal's structure or ground state is in some doubt; see the notes after the results.", "values": {"sites": {"Cs": {"Vzz_1e21_V_per_m2": 2.19, "asymmetry": 0.23, "isotope": "133Cs", "quadrupole_coupling_size_MHz": 0.182, "highest_NQR_line_MHz": 0.039}, "Sn": {"Vzz_1e21_V_per_m2": 0.81, "asymmetry": 0.67}, "I1": {"Vzz_1e21_V_per_m2": 38.0, "asymmetry": 0.13, "Vzz_axis": "along b (towards a neighbouring Sn)", "isotope": "127I", "quadrupole_coupling_size_MHz": 632, "highest_NQR_line_MHz": 189}, "I2": {"Vzz_1e21_V_per_m2": 36.0, "asymmetry": 0.01, "Vzz_axis": "towards a neighbouring Sn", "isotope": "127I", "quadrupole_coupling_size_MHz": 599, "highest_NQR_line_MHz": 180}}}, "structure": {"cell": {"a": 8.816, "b": 12.326, "c": 8.381}, "sites": [["Cs", "4c", 0.07, 0.25, 0.526], ["Sn", "4a", 0, 0, 0], ["I", "4c", 0.0018, 0.25, 0.0623], ["I", "8d", 0.1992, 0.5311, 0.3055]], "relaxed_in": "r²SCAN+rVV10", "starting_structure": "a calculated one from the Materials Project"}, "ground_state": {"method": "r²SCAN+rVV10", "program": "dft", "energy_above_hull_meV_per_atom": 15, "magnetic_order": "none"}, "notes_on_the_results": {"notes": ["By Löwdin's projections, I1's p orbital along the axis of Vzz holds 1.57 electrons, and the two across it 1.86 each on average; I2's p orbital along the axis of Vzz holds 1.58 electrons, and the two across it 1.86 each on average. These counts move charge from anions to cations, so they compare only between sites with like neighbours, and to about 0.03 electron. In our tests such counts followed large changes of a gradient, but not always those of about 10%.", "The remaining notes are on the crystal's structure and ground state.", "The crystal's relaxation moved far from the starting structure.", "The crystal lies 15 meV per atom above another structure of this formula, a measured one (COD 4117956) in space group Pnma too but with its atoms arranged differently.", "The ground state's band edges weren't searched for again with spin–orbit coupling, so its gap with that may be too wide.", "At its size, the gap in r²SCAN+rVV10 is typically 20 to 40% too narrow, by our tests, and can be under half the real one."]}, "run_times": {"this_property": ["r²SCAN+rVV10 single point with electric field gradients (20 atoms, 54 k-points): 21 s on 16 vCPUs (AMD EPYC).", "r²SCAN+rVV10 single point (20 atoms, 54 k-points): 33 s on 16 vCPUs (AMD EPYC).", "Together these used 14 vCPU-minutes."]}}